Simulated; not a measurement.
{"material": "amorphous Be₀.₅Hf₀.₅O₁.₂₉N₀.₁₄ on 4H-SiC", "family": "amorphous insulators on GaN and silicon carbide", "design": {"channel": "4H-SiC", "host": "Be", "guest": "Hf", "share": 0.5, "nitrogen": 0.1}, "what": "one cell of amorphous Be₀.₅Hf₀.₅O₁.₂₉N₀.₁₄", "formula": "Be24Hf24N6O63", "method": "Quenched from the melt with the learned potential PET-MAD, which also gave the vibrations, and relaxed with its cell in r²SCAN (our DFT code). The gap with vibrations is from one snapshot, so its difference from the gap at rest is noisy. A gap is at Γ. It passes over one filled level for every 20 anions, and up to as many empty ones that are spread over fewer than ten atoms. The optical permittivity is from r²SCAN in VASP.", "check_against_measurements": {"summary": "Barriers for holes were compared with 18 photoemission values from three groups, mostly of simple oxides on GaN. A change of insulator within one group's values was 0.63 eV off, against 1.03 eV for predicting no change, but among the metal oxides alone it was hardly better than predicting no change. Barriers for electrons failed the same check (1.6 eV off, no better than no change), and oxynitrides, the interface's own dipole and the other properties are unchecked.", "properties": {"barrier for holes": {"bar": "missed, with an error in a change of 0.63 eV, where 0.5 was allowed and predicting no change gives 1.03", "least_change_taken_as_resolved": "0.65 eV"}}, "failed": {"barrier for electrons": "an error in a change of 1.63 eV, against a bar of 0.50 and 1.60 for predicting no change"}}, "known_limit": "Against 12 measured cases on GaN and SiC, ten of this method's conduction edges were within about 0.8 eV, as often high as low. MgO's was about 3 eV too low, and that of an oxide of Al and Ti 1.5 eV too high. So a change in the barrier for electrons between insulators was no better than predicting none.", "caveats": ["By our own rule, a cell is partly crystallised if its cations' strongest Bragg peak is over half a perfect crystal's. Glassy ones have 0.15 to 0.4 of it, and some lie between.", "The hybrid's gaps of these glasses can miss those of real films by about 2 eV either way. Silica's is 9.9 eV against a measured 8.9 (Afanas'ev and Stesmans, 2000), and MgO's barriers on GaN are 2.3 eV for holes and 0.1 for electrons, against a measured 1.2 and 2.8 (Supardan and colleagues, 2019)."], "quench_ps": 15.0, "partly_crystallised": false, "density_g_cm3": 7.315, "optical_permittivity_zz": 3.915, "gap_ev": {"r2scan": 4.187, "hse06": 5.202, "dielectric_dependent_pbe0": 6.008, "dielectric_dependent_pbe0_with_vibrations": 5.896}, "cations": {"Be": {"anions_around": 3.667, "median_bond_angstrom": 1.632}, "Hf": {"anions_around": 6.417, "median_bond_angstrom": 2.115}}, "largest_force_left_ev_angstrom": 0.027, "structure_from_learned_potential": {"lattice_angstrom": [[10.825, 0.0, 0.0], [0.0, 10.825, 0.0], [0.0, 0.0, 10.825]], "sites_fractional": [["O", 0.4505, 0.95, 0.9091], ["Be", 0.2057, 0.002, 0.3572], ["O", 0.7138, 0.3498, 0.8188], ["O", 0.6647, 0.7997, 0.8912], ["Be", 0.608, 0.798, 0.0269], ["O", 0.8484, 0.5573, 0.4665], ["Be", 0.2839, 0.4731, 0.7239], ["Hf", 0.5023, 0.6603, 0.6209], ["O", 0.8965, 0.539, 0.6982], ["Be", 0.8123, 0.7467, 0.225], ["O", 0.249, 0.4703, 0.3549], ["O", 0.0985, 0.3327, 0.0626], ["N", 0.5937, 0.1809, 0.1722], ["Hf", 0.8299, 0.7628, 0.4957], ["O", 0.3693, 0.03, 0.6193], ["O", 0.0849, 0.5256, 0.5138], ["O", 0.7891, 0.8691, 0.145], ["O", 0.8242, 0.575, 0.9236], ["Hf", 0.9625, 0.2229, 0.679], ["Hf", 0.4836, 0.9636, 0.4919], ["O", 0.2709, 0.7333, 0.809], ["O", 0.3529, 0.3667, 0.7775], ["O", 0.4865, 0.8304, 0.7011], ["O", 0.561, 0.6783, 0.0885], ["O", 0.1001, 0.5724, 0.011], ["Be", 0.4266, 0.2576, 0.4151], ["Hf", 0.9978, 0.5076, 0.8589], ["O", 0.7826, 0.178, 0.6763], ["Be", 0.5588, 0.1116, 0.2973], ["Be", 0.7642, 0.9116, 0.8239], ["O", 0.5802, 0.5329, 0.4403], ["Hf", 0.586, 0.0821, 0.9966], ["O", 0.5991, 0.4889, 0.215], ["Be", 0.1617, 0.0584, 0.9071], ["Hf", 0.5504, 0.6505, 0.3023], ["O", 0.8951, 0.9458, 0.8789], ["O", 0.181, 0.8658, 0.6342], ["Be", 0.1207, 0.8273, 0.4858], ["O", 0.7932, 0.165, 0.4017], ["Hf", 0.1676, 0.6658, 0.6539], ["O", 0.7764, 0.3778, 0.3198], ["O", 0.3135, 0.7643, 0.0469], ["O", 0.5738, 0.5605, 0.7716], ["Hf", 0.7027, 0.5217, 0.0551], ["O", 0.4683, 0.7662, 0.4601], ["Hf", 0.1393, 0.1793, 0.1753], ["O", 0.9182, 0.7356, 0.3238], ["Be", 0.8013, 0.3075, 0.457], ["N", 0.6888, 0.6675, 0.5885], ["Be", 0.6542, 0.102, 0.6905], ["Hf", 0.4688, 0.3409, 0.144], ["O", 0.5453, 0.2247, 0.7016], ["O", 0.9974, 0.0491, 0.6246], ["O", 0.636, 0.0242, 0.5669], ["N", 0.9478, 0.1072, 0.2091], ["Hf", 0.37, 0.9002, 0.1557], ["Be", 0.8165, 0.3203, 0.9114], ["O", 0.3553, 0.518, 0.1124], ["O", 0.9456, 0.3328, 0.5268], ["O", 0.3336, 0.2949, 0.5116], ["O", 0.5472, 0.4429, 0.9987], ["O", 0.5001, 0.3382, 0.3313], ["Be", 0.0394, 0.2587, 0.961], ["Hf", 0.9775, 0.0561, 0.3934], ["O", 0.688, 0.7655, 0.3151], ["N", 0.0885, 0.9059, 0.3607], ["O", 0.2932, 0.2937, 0.1807], ["Hf", 0.7499, 0.6525, 0.7649], ["Hf", 0.3293, 0.2087, 0.6773], ["O", 0.4575, 0.1219, 0.3957], ["Be", 0.6179, 0.4179, 0.345], ["Be", 0.3353, 0.7729, 0.386], ["Be", 0.558, 0.8927, 0.82], ["O", 0.0443, 0.8326, 0.1069], ["O", 0.0981, 0.6205, 0.2634], ["O", 0.0041, 0.7637, 0.5668], ["O", 0.2215, 0.7144, 0.459], ["O", 0.8345, 0.9398, 0.4525], ["O", 0.0411, 0.3791, 0.2872], ["Be", 0.6712, 0.8975, 0.234], ["Hf", 0.1865, 0.4685, 0.1688], ["Be", 0.7062, 0.5209, 0.5227], ["Hf", 0.3156, 0.9157, 0.7699], ["O", 0.6283, 0.9907, 0.3359], ["O", 0.5592, 0.9162, 0.1159], ["O", 0.4855, 0.2283, 0.9599], ["Hf", 0.7828, 0.2191, 0.1974], ["O", 0.333, 0.9226, 0.3478], ["N", 0.9579, 0.3156, 0.8528], ["O", 0.6538, 0.0118, 0.8123], ["O", 0.1512, 0.5046, 0.7573], ["O", 0.818, 0.6062, 0.1736], ["O", 0.1488, 0.2614, 0.6385], ["O", 0.7938, 0.3534, 0.0571], ["Be", 0.7007, 0.2972, 0.6745], ["Be", 0.4013, 0.6518, 0.0997], ["Be", 0.1714, 0.587, 0.3975], ["Hf", 0.154, 0.3346, 0.4531], ["O", 0.0641, 0.1177, 0.9901], ["O", 0.0339, 0.7111, 0.8092], ["O", 0.3864, 0.7215, 0.2511], ["O", 0.1397, 0.9216, 0.8726], ["N", 0.15, 0.1502, 0.3702], ["O", 0.3359, 0.57, 0.6324], ["O", 0.8181, 0.8269, 0.7046], ["Be", 0.9458, 0.4926, 0.5642], ["Be", 0.726, 0.0375, 0.4496], ["O", 0.7716, 0.1031, 0.0292], ["O", 0.7116, 0.3774, 0.5564], ["Be", 0.0449, 0.7869, 0.2613], ["Hf", 0.0002, 0.8914, 0.7256], ["Hf", 0.9254, 0.5289, 0.3024], ["Hf", 0.531, 0.3687, 0.8333], ["Hf", 0.1448, 0.7469, 0.9646], ["Hf", 0.9195, 0.9798, 0.0631], ["O", 0.2601, 0.1027, 0.8183], ["O", 0.2557, 0.0359, 0.1336]]}, "structure_after_r2scan": {"lattice_angstrom": [[10.956, 0.12, 0.205], [0.12, 10.862, 0.03], [0.205, 0.03, 10.672]], "sites_fractional": [["O", 0.4358, 0.9266, 0.9294], ["Be", 0.2071, 0.9987, 0.3529], ["O", 0.7106, 0.3455, 0.8283], ["O", 0.6733, 0.8038, 0.8912], ["Be", 0.6619, 0.8089, 0.0424], ["O", 0.8542, 0.5597, 0.4662], ["Be", 0.2878, 0.4753, 0.7257], ["Hf", 0.5056, 0.6615, 0.6214], ["O", 0.8987, 0.5417, 0.6971], ["Be", 0.8131, 0.7442, 0.2209], ["O", 0.2449, 0.456, 0.3506], ["O", 0.1031, 0.3243, 0.0492], ["N", 0.6012, 0.1945, 0.1761], ["Hf", 0.8324, 0.7671, 0.4946], ["O", 0.3671, 0.03, 0.6193], ["O", 0.0875, 0.5237, 0.5143], ["O", 0.7803, 0.862, 0.1266], ["O", 0.8247, 0.5772, 0.9229], ["Hf", 0.9554, 0.2197, 0.6791], ["Hf", 0.4834, 0.9687, 0.4862], ["O", 0.2664, 0.7268, 0.811], ["O", 0.3519, 0.3657, 0.781], ["O", 0.4861, 0.8272, 0.7122], ["O", 0.6074, 0.6911, 0.1014], ["O", 0.0907, 0.5661, 0.0095], ["Be", 0.4239, 0.2582, 0.4198], ["Hf", 0.995, 0.5029, 0.8565], ["O", 0.7801, 0.1725, 0.6792], ["Be", 0.5622, 0.1163, 0.2957], ["Be", 0.7605, 0.9126, 0.8177], ["O", 0.5864, 0.5404, 0.4433], ["Hf", 0.5963, 0.0928, 0.0066], ["O", 0.5951, 0.4909, 0.2182], ["Be", 0.1784, 0.0441, 0.9398], ["Hf", 0.5615, 0.6591, 0.2972], ["O", 0.8892, 0.9503, 0.8707], ["O", 0.1853, 0.86, 0.632], ["Be", 0.1203, 0.8191, 0.4736], ["O", 0.7943, 0.1705, 0.409], ["Hf", 0.169, 0.6618, 0.6472], ["O", 0.7744, 0.3819, 0.325], ["O", 0.2901, 0.7554, 0.0571], ["O", 0.5748, 0.5616, 0.7722], ["Hf", 0.7013, 0.5257, 0.0568], ["O", 0.4655, 0.7736, 0.4582], ["Hf", 0.1365, 0.1762, 0.1684], ["O", 0.9205, 0.7412, 0.3148], ["Be", 0.7998, 0.3121, 0.461], ["N", 0.6914, 0.6727, 0.5886], ["Be", 0.6473, 0.1033, 0.6936], ["Hf", 0.4662, 0.3461, 0.1506], ["O", 0.5523, 0.229, 0.7058], ["O", 0.9973, 0.047, 0.6165], ["O", 0.6287, 0.0266, 0.5683], ["N", 0.9461, 0.1046, 0.2094], ["Hf", 0.3737, 0.9019, 0.1191], ["Be", 0.8147, 0.3185, 0.9172], ["O", 0.3471, 0.5145, 0.1143], ["O", 0.9484, 0.332, 0.5271], ["O", 0.3268, 0.2887, 0.5176], ["O", 0.5484, 0.447, 0.0034], ["O", 0.4965, 0.3444, 0.3411], ["Be", 0.0384, 0.2526, 0.9524], ["Hf", 0.9774, 0.0576, 0.3971], ["O", 0.6948, 0.7747, 0.3211], ["N", 0.0903, 0.9077, 0.3554], ["O", 0.2925, 0.2854, 0.1745], ["Hf", 0.7495, 0.6559, 0.7652], ["Hf", 0.3175, 0.2062, 0.689], ["O", 0.4539, 0.1239, 0.3893], ["Be", 0.6117, 0.4237, 0.3499], ["Be", 0.3381, 0.7788, 0.3758], ["Be", 0.5525, 0.8863, 0.8351], ["O", 0.0341, 0.8368, 0.1045], ["O", 0.0994, 0.6045, 0.2596], ["O", 0.0086, 0.7646, 0.5594], ["O", 0.2235, 0.7102, 0.446], ["O", 0.8346, 0.9438, 0.4529], ["O", 0.0393, 0.3677, 0.28], ["Be", 0.6722, 0.9032, 0.2359], ["Hf", 0.18, 0.4553, 0.1612], ["Be", 0.711, 0.5251, 0.5237], ["Hf", 0.3107, 0.9087, 0.7679], ["O", 0.6383, 0.0016, 0.3358], ["O", 0.5643, 0.9315, 0.1217], ["O", 0.4852, 0.2317, 0.9684], ["Hf", 0.7865, 0.2259, 0.2043], ["O", 0.3344, 0.9261, 0.3281], ["N", 0.9535, 0.314, 0.851], ["O", 0.6425, 0.0112, 0.8189], ["O", 0.1526, 0.502, 0.7548], ["O", 0.8194, 0.6019, 0.1775], ["O", 0.1433, 0.2505, 0.6471], ["O", 0.8, 0.3568, 0.0627], ["Be", 0.6987, 0.2947, 0.6812], ["Be", 0.3527, 0.6499, 0.1292], ["Be", 0.1723, 0.5787, 0.3911], ["Hf", 0.1531, 0.3264, 0.4536], ["O", 0.0568, 0.1135, 0.9848], ["O", 0.0324, 0.7103, 0.8041], ["O", 0.3962, 0.7196, 0.245], ["O", 0.1364, 0.9178, 0.8755], ["N", 0.1509, 0.1466, 0.3658], ["O", 0.3413, 0.5712, 0.6315], ["O", 0.822, 0.8279, 0.6985], ["Be", 0.9485, 0.4948, 0.5633], ["Be", 0.7264, 0.0427, 0.4529], ["O", 0.7766, 0.1119, 0.0275], ["O", 0.7166, 0.3833, 0.5662], ["Be", 0.0354, 0.8084, 0.255], ["Hf", 0.0017, 0.8902, 0.722], ["Hf", 0.9292, 0.5271, 0.2987], ["Hf", 0.5285, 0.3729, 0.8364], ["Hf", 0.1346, 0.7404, 0.9605], ["Hf", 0.9203, 0.9867, 0.0546], ["O", 0.267, 0.0917, 0.8317], ["O", 0.2459, 0.0311, 0.0905]]}, "run_times": ["r²SCAN and HSE06 on the channel's crystal in our DFT code (8 atoms): 8 s on 16 vCPUs (Intel Xeon).", "melt, quench and vibrations of the glass with PET-MAD, 6 runs (117 atoms): 2,008 to 2,180 s each on 4 vCPUs (AMD EPYC, Intel Xeon).", "r²SCAN relaxation of the glass in our DFT code, 6 runs (117 atoms): 238 to 533 s each on 16 vCPUs (Intel Xeon).", "levels of the glass in our DFT code, once with HSE06 and twice with dielectric-dependent PBE0, 6 runs (117 atoms): 568 to 757 s each on 16 vCPUs (Intel Xeon).", "melt and quench of the insulator on the channel with PET-MAD, 10 runs (291 atoms): 993 to 1,577 s each on 16 vCPUs (AMD EPYC).", "r²SCAN relaxation of the stack in our DFT code, 10 runs (387 atoms): 249 to 673 s each on 16 vCPUs (Intel Xeon)."]}